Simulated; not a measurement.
{"formula": "Fe2TiO4", "space_group": "Imma", "property": "relaxed structure and ground state", "method": {"name": "LAK", "program": "VASP 6.6.1", "in_general": "The crystal is relaxed with density functional theory in VASP, a plane-wave PAW code, using LAK, a meta-GGA functional, with spin. DFT starts from a learned potential's guess (PET-MAD or PET-OMat) where that lies near the starting structure, and from the starting structure too where the guess goes far. A few collinear magnetic orders are tried wherever a moment survives, and the relaxation keeps the starting symmetry unless such an order lowers it. All this is at 0 K, for perfectly ordered crystals, without zero-point energy, spin–orbit coupling, a Hubbard U or long-range dispersion forces. VASP gives the energies, forces and stresses, and our own optimiser moves the atoms and the cell, with the stress corrected for the finite cutoff.", "caveats": ["The ground state's runs didn't search the filling of the open d or f shell, so a state of lower energy, perhaps with a gap, may have been missed.", "The real crystal is a cubic inverse spinel, with Ti and Fe mixed on the octahedral sites. This is an ordered model of it, in Imma, whose a and b axes lie at 45° to the cube's."]}, "structure": {"cell": {"a": 6.022, "b": 5.955, "c": 8.741}, "sites": [["Fe", "4c", 0.25, 0.25, 0.25], ["Fe", "4e", 0, 0.25, 0.6325], ["Ti", "4a", 0, 0, 0], ["O", "8h", 0, 0.0145, 0.2286], ["O", "8i", 0.2287, 0.25, 0.0019]], "relaxed_in": "LAK", "starting_structure": "a guess, made by putting its elements into the structure of NiFe2O4 from the Materials Project", "before_relaxation": {"space_group": "Imma", "cell": {"a": 6.054, "b": 6.057, "c": 8.507}, "sites": [["Fe", "4c", 0.25, 0.25, 0.25], ["Fe", "4e", 0, 0.25, 0.6225], ["Ti", "4a", 0, 0, 0], ["O", "8h", 0, 0.0135, 0.2477], ["O", "8i", 0.2404, 0.25, 0.0084]]}}, "values": {"volume_Å3_per_atom": 11.19, "density_g_per_cm3": 4.74, "formation_energy_eV_per_atom": -2.236, "band_gap_eV": 0.0, "magnetic_order": "ferrimagnetic", "net_spin_moment_μB_per_formula_unit": 0.49, "largest_atomic_spin_moment_μB": 3.6}, "notes_on_the_results": {"notes": ["Relaxed Fe₂TiO₄: space group Imma, 14 atoms in the primitive cell, 11.19 Å³ per atom, 4.74 g/cm³", "Neighbours: Fe1 has 6 O (4 at 2.07 and 2 at 2.17 Å) [FeO₆ octahedron, angles 82 to 98°]. Fe2 has 4 O (2 at 1.99 and 2 at 2.01 Å) [FeO₄ tetrahedron, angles 105 to 111°]. Ti has 6 O (2 at 2.00 and 4 at 2.03 Å) [TiO₆ octahedron, angles 86 to 94°]. O1 has 3 Fe (1 at 1.99 and 2 at 2.07 Å) and 1 Ti at 2.00 Å. O2 has 2 Fe at 2.01 and 2.17 Å and 2 Ti at 2.03 Å. The shortest Ti–Ti distance is 2.98 Å, Fe–Fe 3.01 Å and Fe–Ti 3.04 Å.", "DFT ends in this structure both from the starting structure and from a learned potential's guess.", "Formation energy: −2.236 eV per atom, from ferromagnetic bcc Fe (space group Im-3m), ω-Ti (space group P6/mmm, ferrimagnetic in LAK, unlike the real metal; LAK puts this form 16 meV per atom lower than hcp Ti) and O₂ molecules.", "Magnetism: undecided, since the runs disagree on how the lowest states rank. One has a net moment of 3.9 μB per formula unit, and the results here are for another, which is ferrimagnetic, with a net moment of 0.49 μB per formula unit (μ₀M = 0.073 T). Spins are parallel out to 3.01 Å, and opposed in all of the Fe1–Fe2 pairs at 3.49 Å and in none of the Fe2–Fe2 pairs at 3.65 Å. The moments within atomic spheres, whose radii are about 0.4 of each atom's shortest bond and so grow with it, are Fe1 3.60, Fe2 −3.34, Ti 0.17, O1 0.06 μB.", "No state is clearly lower than this one, of those found from 15 collinear starts. On the structure relaxed from parallel spins, rougher runs with fewer k-points give the states these energies in meV per Fe, by the share of pairs that are opposed: none of Fe1–Fe1 at 2.99 Å, half of Fe1–Fe2 at 3.49 Å and half at 3.66 Å, −0.8; all of Fe1–Fe1 at 2.99 Å, half of Fe1–Fe2 at 3.49 Å and half at 3.66 Å, −0.1; parallel on Fe1 and Fe2 with Ti opposed, 0; this order (none of Fe1–Fe1 at 2.99 Å, all of Fe1–Fe2 at 3.49 Å and all at 3.66 Å), +25. With each relaxed and with the full k-points, this state lies 10.3 meV per Fe below the state whose large Fe spins are parallel. The order that is lowest in the list ends 0.9 meV per Fe above this one. The list leaves out further states, from +3.2 up.", "This order ends lower than in the list, after a relaxation that shifts atoms by up to 0.05 Å.", "Band gap (LAK): none, so it is a metal. The density of states at the Fermi level, averaged over about 0.1 eV, is 0.57 per eV per atom. Its spin polarisation is 12%, in favour of the majority spin."]}, "run_times": {"this_calculation": ["The learned potential PET-OMat, first guess at the structure, which DFT may not use (14 atoms): 14 s on 4 vCPUs (AMD EPYC).", "VASP, LAK single point, 8 runs (14 atoms, light settings): from 7.7 min (3×3×3 k-mesh, spin-polarised) to 1.8 h (108 k-points) on 4 vCPUs, summing to 4.1 h.", "VASP, LAK single point, 16 runs (spin-polarised): from 5.4 min (14 atoms, 108 k-points, light settings) to 2.7 h (28 atoms, 54 k-points, light settings) on 16 vCPUs, summing to 11 h.", "VASP, LAK single point, 3 runs (spin-polarised): from 59 min to 4.6 h (both of those: 28 atoms, 192 k-points) on 32 vCPUs (AMD EPYC), summing to 7.9 h.", "The learned potential PET-OMat, finite-difference Hessian to precondition DFT's relaxation, 7 runs: from 8 s (14 atoms) to 13 s (28 atoms) on 4 vCPUs (AMD EPYC), summing to 79 s.", "VASP, LAK relaxation, 5 runs (spin-polarised): from 34 min (14 atoms, 5×5×5 k-mesh, 6 steps) to 3.7 h (28 atoms, 72 k-points, 7 steps) on 16 vCPUs, summing to 7.7 h.", "VASP, LAK relaxation, 2 runs (28 atoms, 64 k-points, spin-polarised, 8 steps): 2.4 to 2.9 h each on 32 vCPUs.", "VASP, LAK single point, with its SCF unconverged (28 atoms, 54 k-points, spin-polarised, light settings): 4.7 h on 16 vCPUs (Intel Xeon).", "VASP, check of an input that wasn't run, unfinished: 2 s on 16 vCPUs (Intel Xeon).", "VASP, LAK single point with band energies (14 atoms, 384 k-points, bands at 153 k-points, spin-polarised): 32 min on 16 vCPUs (Intel Xeon).", "Together these used 815 vCPU-hours."]}}